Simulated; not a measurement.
{"formula": "HfCu2Ga2", "space_group": "P4/nmm", "property": "Bader charges", "method": {"name": "r²SCAN, with Bader's analysis of the density", "program": "our DFT code", "known_error": "In our tests on over 100 crystals, our DFT code's and VASP's mean charges of an element differed by 0.01 e in the median, and by about 0.3 e at most, in perchlorates, where our DFT code's match a calculation with all the electrons."}, "notes": ["Sites are numbered by element in the order of the structure's list, and are given only where an element's atoms differ by 0.05 e or more.", "A Bader charge is not an oxidation state: in a salt it's usually smaller, and in an alloy it also counts how the atoms share the space.", "Our own script averages the atoms' charges, and gives any maximum of the density on a bond between two like atoms of a non-metal or metalloid to those atoms.", "Electrons between the atoms, as in an electride, count as an atom's unless the density has a maximum there.", "The values leave out spin–orbit coupling."], "values": {"mean_charges_e": {"Hf": 1.65, "Cu": -0.59, "Ga": -0.23}, "charges_of_unlike_sites_e": {"Cu1": -0.35, "Cu2": -0.84, "Ga1": -0.03, "Ga2": -0.43}, "mean_basin_volumes_Å3": {"Hf": 15.4, "Cu": 14.6, "Ga": 15.4}}, "structure": {"origin_choice": 2, "cell": {"a": 3.826, "c": 10.314}, "sites": [["Hf", "2c", 0.25, 0.25, 0.2472], ["Cu", "2a", 0.75, 0.25, 0], ["Cu", "2c", 0.25, 0.25, 0.6421], ["Ga", "2b", 0.75, 0.25, 0.5], ["Ga", "2c", 0.25, 0.25, 0.8614]], "relaxed_in": "r²SCAN", "starting_structure": "a calculated one from the Alexandria database"}, "ground_state": {"method": "r²SCAN", "program": "our DFT code", "energy_above_hull_meV_per_atom": 83, "magnetic_order": "none"}, "run_times": {"this_property": ["Our DFT code, r²SCAN single point with Bader charges (10 atoms, 588 k-points): 68 s on 4 vCPUs (Intel Xeon)."]}}